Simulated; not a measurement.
{"formula": "LaYIr2P2O2", "space_group": "P4mm", "property": "Mössbauer parameters", "of": {"nucleus": "193Ir"}, "method": {"name": "r²SCAN", "program": "dft", "known_error": "These runs use's own PAW data, which differ from the ground state's."}, "notes": ["Spin–orbit coupling is left out, which can move the gradients at and beside Ir. In our tests it moved some heavy elements' by next to nothing, and Bi's in Bi₂Se₃ by over half."], "structure": {"cell": {"a": 3.967, "c": 8.372}, "sites": [["La", "1a", 0, 0, 0], ["Y", "1b", 0.5, 0.5, 0.2793], ["Ir", "2c", 0.5, 0, 0.6326], ["P", "1a", 0, 0, 0.4801], ["P", "1b", 0.5, 0.5, 0.7868], ["O", "2c", 0.5, 0, 0.1528]], "relaxed_in": "r²SCAN", "starting_structure": "a calculated one from the Open Quantum Materials Database"}, "values": {"sites": {"Ir": {"isomer_shift_mm_per_s": -0.45, "quadrupole_splitting_mm_per_s": 0.27, "Vzz_1e21_V_per_m2": 1.73, "asymmetry": 0.11, "Vzz_axis": "along c"}}}, "ground_state": {"method": "r²SCAN", "program": "dft", "energy_above_hull_meV_per_atom": 30, "magnetic_order": "none"}, "notes_on_the_results": {"notes": ["The parameters are for atoms at rest. Velocities are for the γ ray of 73 keV. The splitting has the sign of eQVzz, for the ground level's tabulated quadrupole moment Q of +751 mb (Stone, IAEA, INDC(NDS)-0833, 2021).", "By Löwdin's projections in the DFT code, Ir's d orbitals hold 8.06 electrons, and dxy + dx²−y² − (dxz + dyz)/2 − dz² is −0.20, with z along the axis of Vzz. These counts move charge from anions to cations, so they compare only between sites with like neighbours, and to about 0.03 electron. A positive imbalance makes Vzz more positive, but uneven p orbitals, which aren't counted, often outweigh it.", "The isomer shift is against Ir metal, from the density at the nucleus by a straight line that is fitted to the measured shifts of 7 sites. So few sites make the known error itself unsure, and five of them are complex ions, which we calculated in salts of our own choice."]}, "run_times": {"this_property": ["r²SCAN single point with electric field gradients (8 atoms, 3,072 k-points): 2.9 min on 4 vCPUs (Intel Xeon).", "r²SCAN single point with electric field gradients on a coarser k-mesh as a check (8 atoms, 1,440 k-points): 52 s on 4 vCPUs (Intel Xeon).", "r²SCAN single point (8 atoms, 648 k-points): 25 s on 4 vCPUs (AMD EPYC).", "Together these used 17 vCPU-minutes."]}}